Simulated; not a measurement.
{"material": "amorphous Si₀.₅Ta₀.₅O₁.₉₃N₀.₂₁ on 4H-SiC", "family": "amorphous insulators on GaN and silicon carbide", "design": {"channel": "4H-SiC", "host": "Ta", "guest": "Si", "share": 0.5, "nitrogen": 0.1}, "what": "one periodic stack of amorphous Si₀.₅Ta₀.₅O₁.₉₃N₀.₂₁ and 4H-SiC(0001), with two interfaces", "formula": "Ta16C120H24N8O72Si136", "method": "Quenched from the melt with the learned potential PET-MAD, and partly relaxed in r²SCAN with the channel's inner planes held. The barriers use this stack's line-up, HSE06 edges for the channel, and dielectric-dependent PBE0 edges for the vibrating glass. The channel is two mirrored halves, whose backs are capped with hydrogen and face each other across a gap.", "check_against_measurements": {"summary": "Barriers for holes were compared with 18 photoemission values from three groups, mostly of simple oxides on GaN. A change of insulator within one group's values was 0.63 eV off, against 1.03 eV for predicting no change, but among the metal oxides alone it was hardly better than predicting no change. Barriers for electrons failed the same check (1.6 eV off, no better than no change), and oxynitrides, the interface's own dipole and the other properties are unchecked.", "properties": {"barrier for holes": {"bar": "missed, with an error in a change of 0.63 eV, where 0.5 was allowed and predicting no change gives 1.03", "least_change_taken_as_resolved": "0.65 eV"}}, "failed": {"barrier for electrons": "an error in a change of 1.63 eV, against a bar of 0.50 and 1.60 for predicting no change"}}, "known_limit": "Against 12 measured cases on GaN and SiC, ten of this method's conduction edges were within about 0.8 eV, as often high as low. MgO's was about 3 eV too low, and that of an oxide of Al and Ti 1.5 eV too high. So a change in the barrier for electrons between insulators was no better than predicting none.", "caveats": ["By our own rule, a cell is partly crystallised if its cations' strongest Bragg peak is over half a perfect crystal's. Glassy ones have 0.15 to 0.4 of it, and some lie between.", "The hybrid's gaps of these glasses can miss those of real films by about 2 eV either way. Silica's is 9.9 eV against a measured 8.9 (Afanas'ev and Stesmans, 2000), and MgO's barriers on GaN are 2.3 eV for holes and 0.1 for electrons, against a measured 1.2 and 2.8 (Supardan and colleagues, 2019)."], "against_photoemission": "This very pair wasn't compared. In the check's SiO₂ on 4H-SiC, the insulator's conduction edge over the channel's valence edge is 0.13 eV above one group's measured value, and the barrier for holes is 0.88 eV above one group's measured value. Nitrogen moves the valence edge, and this design may miss by another amount.", "quench_ps": 14.1, "partly_crystallised": false, "strongest_bragg_peak_of_the_cations": 0.229, "barriers_ev": {"electrons": 0.917, "holes": 2.098}, "r2scan_gap_at_one_k_point_ev": 2.154, "largest_force_left_ev_angstrom": 0.094, "structure_from_learned_potential": {"lattice_angstrom": [[9.228, 5.328, 0.0], [-9.228, 5.328, 0.0], [0.0, 0.0, 45.145]], "sites_fractional": [["Si", 0.9998, 0.5028, 0.606], ["Si", 0.166, 0.8408, 0.608], ["Si", 0.9984, 0.0026, 0.608], ["Si", 0.1621, 0.3398, 0.6095], ["Si", 0.3364, 0.6752, 0.6106], ["Si", 0.337, 0.18, 0.6089], ["Si", 0.5122, 0.5043, 0.6072], ["Si", 0.6702, 0.8427, 0.6073], ["Si", 0.4963, 0.0043, 0.606], ["Si", 0.6653, 0.3398, 0.5992], ["Si", 0.8387, 0.6762, 0.6066], ["Si", 0.8369, 0.1722, 0.6051], ["C", 0.1686, 0.6721, 0.5942], ["C", 0.332, 0.0085, 0.5935], ["C", 0.1665, 0.1731, 0.5952], ["C", 0.338, 0.5057, 0.5968], ["C", 0.5004, 0.8381, 0.5935], ["C", 0.4988, 0.3359, 0.5905], ["C", 0.671, 0.6751, 0.5934], ["C", 0.8353, 0.0055, 0.5921], ["C", 0.6667, 0.1712, 0.5934], ["C", 0.8335, 0.5059, 0.5926], ["C", 0.0028, 0.8398, 0.5924], ["C", 0.0002, 0.3385, 0.5917], ["Si", 0.1679, 0.6679, 0.552], ["Si", 0.332, 0.0012, 0.5517], ["Si", 0.1664, 0.1676, 0.5525], ["Si", 0.334, 0.5015, 0.5529], ["Si", 0.4992, 0.8331, 0.5517], ["Si", 0.4988, 0.3331, 0.5497], ["Si", 0.6674, 0.6687, 0.5515], ["Si", 0.8342, 0.0006, 0.551], ["Si", 0.6663, 0.1665, 0.5504], ["Si", 0.8338, 0.5016, 0.5503], ["Si", 0.001, 0.8351, 0.5512], ["Si", 0.001, 0.334, 0.5508], ["C", 0.1667, 0.5, 0.5374], ["C", 0.3333, 0.8333, 0.5374], ["C", 0.1667, 1.0, 0.5374], ["C", 0.3333, 0.3333, 0.5374], ["C", 0.5, 0.6667, 0.5374], ["C", 0.5, 0.1667, 0.5374], ["C", 0.6667, 0.5, 0.5374], ["C", 0.8333, 0.8333, 0.5374], ["C", 0.6667, 1.0, 0.5374], ["C", 0.8333, 0.3333, 0.5374], ["C", 0.0, 0.6667, 0.5374], ["C", 0.0, 0.1667, 0.5374], ["Si", 0.1667, 0.5, 0.4955], ["Si", 0.3333, 0.8333, 0.4955], ["Si", 0.1667, 1.0, 0.4955], ["Si", 0.3333, 0.3333, 0.4955], ["Si", 0.5, 0.6667, 0.4955], ["Si", 0.5, 0.1667, 0.4955], ["Si", 0.6667, 0.5, 0.4955], ["Si", 0.8333, 0.8333, 0.4955], ["Si", 0.6667, 1.0, 0.4955], ["Si", 0.8333, 0.3333, 0.4955], ["Si", 0.0, 0.6667, 0.4955], ["Si", 0.0, 0.1667, 0.4955], ["C", 0.1667, 0.6667, 0.4815], ["C", 0.3333, 0.0, 0.4815], ["C", 0.1667, 0.1667, 0.4815], ["C", 0.3333, 0.5, 0.4815], ["C", 0.5, 0.8333, 0.4815], ["C", 0.5, 0.3333, 0.4815], ["C", 0.6667, 0.6667, 0.4815], ["C", 0.8333, 0.0, 0.4815], ["C", 0.6667, 0.1667, 0.4815], ["C", 0.8333, 0.5, 0.4815], ["C", 0.0, 0.8333, 0.4815], ["C", 0.0, 0.3333, 0.4815], ["Si", 0.1667, 0.6667, 0.4397], ["Si", 0.3333, 0.0, 0.4397], ["Si", 0.1667, 0.1667, 0.4397], ["Si", 0.3333, 0.5, 0.4397], ["Si", 0.5, 0.8333, 0.4397], ["Si", 0.5, 0.3333, 0.4397], ["Si", 0.6667, 0.6667, 0.4397], ["Si", 0.8333, 0.0, 0.4397], ["Si", 0.6667, 0.1667, 0.4397], ["Si", 0.8333, 0.5, 0.4397], ["Si", 0.0, 0.8333, 0.4397], ["Si", 0.0, 0.3333, 0.4397], ["C", 1.0, 0.5, 0.4259], ["C", 0.1667, 0.8333, 0.4259], ["C", 0.0, 0.0, 0.4259], ["C", 0.1667, 0.3333, 0.4259], ["C", 0.3333, 0.6667, 0.4259], ["C", 0.3333, 0.1667, 0.4259], ["C", 0.5, 0.5, 0.4259], ["C", 0.6667, 0.8333, 0.4259], ["C", 0.5, 1.0, 0.4259], ["C", 0.6667, 0.3333, 0.4259], ["C", 0.8333, 0.6667, 0.4259], ["C", 0.8333, 0.1667, 0.4259], ["Si", 1.0, 0.5, 0.3839], ["Si", 0.1667, 0.8333, 0.3839], ["Si", 0.0, 0.0, 0.3839], ["Si", 0.1667, 0.3333, 0.3839], ["Si", 0.3333, 0.6667, 0.3839], ["Si", 0.3333, 0.1667, 0.3839], ["Si", 0.5, 0.5, 0.3839], ["Si", 0.6667, 0.8333, 0.3839], ["Si", 0.5, 1.0, 0.3839], ["Si", 0.6667, 0.3333, 0.3839], ["Si", 0.8333, 0.6667, 0.3839], ["Si", 0.8333, 0.1667, 0.3839], ["C", 0.1667, 0.6667, 0.37], ["C", 0.3333, 0.0, 0.37], ["C", 0.1667, 0.1667, 0.37], ["C", 0.3333, 0.5, 0.37], ["C", 0.5, 0.8333, 0.37], ["C", 0.5, 0.3333, 0.37], ["C", 0.6667, 0.6667, 0.37], ["C", 0.8333, 0.0, 0.37], ["C", 0.6667, 0.1667, 0.37], ["C", 0.8333, 0.5, 0.37], ["C", 0.0, 0.8333, 0.37], ["C", 0.0, 0.3333, 0.37], ["H", 0.1667, 0.6667, 0.3463], ["H", 0.3333, 0.0, 0.3463], ["H", 0.1667, 0.1667, 0.3463], ["H", 0.3333, 0.5, 0.3463], ["H", 0.5, 0.8333, 0.3463], ["H", 0.5, 0.3333, 0.3463], ["H", 0.6667, 0.6667, 0.3463], ["H", 0.8333, 0.0, 0.3463], ["H", 0.6667, 0.1667, 0.3463], ["H", 0.8333, 0.5, 0.3463], ["H", 0.0, 0.8333, 0.3463], ["H", 0.0, 0.3333, 0.3463], ["Si", 0.9956, 0.5008, 0.9989], ["Si", 0.1714, 0.8361, 0.0024], ["Si", 0.0043, 0.0069, 0.9982], ["Si", 0.1709, 0.3351, 0.0002], ["Si", 0.333, 0.6633, 0.0], ["Si", 0.3297, 0.1636, 0.9979], ["Si", 0.499, 0.4998, 0.0003], ["Si", 0.665, 0.8316, 0.9986], ["Si", 0.4981, 0.0017, 0.0031], ["Si", 0.6649, 0.3331, 0.001], ["Si", 0.8414, 0.6728, 0.0006], ["Si", 0.8275, 0.1641, 0.9994], ["C", 0.165, 0.664, 0.0137], ["C", 0.3348, 0.0032, 0.0157], ["C", 0.168, 0.1682, 0.0142], ["C", 0.3343, 0.5005, 0.0151], ["C", 0.5, 0.8339, 0.0135], ["C", 0.4974, 0.3318, 0.013], ["C", 0.6694, 0.6682, 0.0132], ["C", 0.8324, 0.9993, 0.0121], ["C", 0.6661, 0.1672, 0.0154], ["C", 0.8316, 0.5007, 0.0142], ["C", 0.0045, 0.8403, 0.0142], ["C", 0.998, 0.333, 0.0118], ["Si", 0.1661, 0.6655, 0.0556], ["Si", 0.3336, 0.0012, 0.0566], ["Si", 0.1672, 0.1667, 0.0555], ["Si", 0.3333, 0.4997, 0.0561], ["Si", 0.5002, 0.8332, 0.0557], ["Si", 0.4988, 0.3327, 0.0553], ["Si", 0.6673, 0.6671, 0.0554], ["Si", 0.8332, 0.9997, 0.055], ["Si", 0.6667, 0.1668, 0.0565], ["Si", 0.833, 0.5002, 0.0558], ["Si", 0.0008, 0.8353, 0.0558], ["Si", 0.9995, 0.3333, 0.055], ["C", 0.1667, 0.5, 0.0696], ["C", 0.3333, 0.8333, 0.0696], ["C", 0.1667, 1.0, 0.0696], ["C", 0.3333, 0.3333, 0.0696], ["C", 0.5, 0.6667, 0.0696], ["C", 0.5, 0.1667, 0.0696], ["C", 0.6667, 0.5, 0.0696], ["C", 0.8333, 0.8333, 0.0696], ["C", 0.6667, 1.0, 0.0696], ["C", 0.8333, 0.3333, 0.0696], ["C", 0.0, 0.6667, 0.0696], ["C", 0.0, 0.1667, 0.0696], ["Si", 0.1667, 0.5, 0.1115], ["Si", 0.3333, 0.8333, 0.1115], ["Si", 0.1667, 1.0, 0.1115], ["Si", 0.3333, 0.3333, 0.1115], ["Si", 0.5, 0.6667, 0.1115], ["Si", 0.5, 0.1667, 0.1115], ["Si", 0.6667, 0.5, 0.1115], ["Si", 0.8333, 0.8333, 0.1115], ["Si", 0.6667, 1.0, 0.1115], ["Si", 0.8333, 0.3333, 0.1115], ["Si", 0.0, 0.6667, 0.1115], ["Si", 0.0, 0.1667, 0.1115], ["C", 0.1667, 0.6667, 0.1255], ["C", 0.3333, 0.0, 0.1255], ["C", 0.1667, 0.1667, 0.1255], ["C", 0.3333, 0.5, 0.1255], ["C", 0.5, 0.8333, 0.1255], ["C", 0.5, 0.3333, 0.1255], ["C", 0.6667, 0.6667, 0.1255], ["C", 0.8333, 0.0, 0.1255], ["C", 0.6667, 0.1667, 0.1255], ["C", 0.8333, 0.5, 0.1255], ["C", 0.0, 0.8333, 0.1255], ["C", 0.0, 0.3333, 0.1255], ["Si", 0.1667, 0.6667, 0.1673], ["Si", 0.3333, 0.0, 0.1673], ["Si", 0.1667, 0.1667, 0.1673], ["Si", 0.3333, 0.5, 0.1673], ["Si", 0.5, 0.8333, 0.1673], ["Si", 0.5, 0.3333, 0.1673], ["Si", 0.6667, 0.6667, 0.1673], ["Si", 0.8333, 0.0, 0.1673], ["Si", 0.6667, 0.1667, 0.1673], ["Si", 0.8333, 0.5, 0.1673], ["Si", 0.0, 0.8333, 0.1673], ["Si", 0.0, 0.3333, 0.1673], ["C", 1.0, 0.5, 0.1811], ["C", 0.1667, 0.8333, 0.1811], ["C", 0.0, 0.0, 0.1811], ["C", 0.1667, 0.3333, 0.1811], ["C", 0.3333, 0.6667, 0.1811], ["C", 0.3333, 0.1667, 0.1811], ["C", 0.5, 0.5, 0.1811], ["C", 0.6667, 0.8333, 0.1811], ["C", 0.5, 1.0, 0.1811], ["C", 0.6667, 0.3333, 0.1811], ["C", 0.8333, 0.6667, 0.1811], ["C", 0.8333, 0.1667, 0.1811], ["Si", 1.0, 0.5, 0.2231], ["Si", 0.1667, 0.8333, 0.2231], ["Si", 0.0, 0.0, 0.2231], ["Si", 0.1667, 0.3333, 0.2231], ["Si", 0.3333, 0.6667, 0.2231], ["Si", 0.3333, 0.1667, 0.2231], ["Si", 0.5, 0.5, 0.2231], ["Si", 0.6667, 0.8333, 0.2231], ["Si", 0.5, 1.0, 0.2231], ["Si", 0.6667, 0.3333, 0.2231], ["Si", 0.8333, 0.6667, 0.2231], ["Si", 0.8333, 0.1667, 0.2231], ["C", 0.1667, 0.6667, 0.2371], ["C", 0.3333, 0.0, 0.2371], ["C", 0.1667, 0.1667, 0.2371], ["C", 0.3333, 0.5, 0.2371], ["C", 0.5, 0.8333, 0.2371], ["C", 0.5, 0.3333, 0.2371], ["C", 0.6667, 0.6667, 0.2371], ["C", 0.8333, 0.0, 0.2371], ["C", 0.6667, 0.1667, 0.2371], ["C", 0.8333, 0.5, 0.2371], ["C", 0.0, 0.8333, 0.2371], ["C", 0.0, 0.3333, 0.2371], ["H", 0.1667, 0.6667, 0.2608], ["H", 0.3333, 0.0, 0.2608], ["H", 0.1667, 0.1667, 0.2608], ["H", 0.3333, 0.5, 0.2608], ["H", 0.5, 0.8333, 0.2608], ["H", 0.5, 0.3333, 0.2608], ["H", 0.6667, 0.6667, 0.2608], ["H", 0.8333, 0.0, 0.2608], ["H", 0.6667, 0.1667, 0.2608], ["H", 0.8333, 0.5, 0.2608], ["H", 0.0, 0.8333, 0.2608], ["H", 0.0, 0.3333, 0.2608], ["O", 0.5992, 0.3921, 0.6862], ["Ta", 0.5034, 0.6566, 0.9389], ["O", 0.3801, 0.8239, 0.8636], ["O", 0.0332, 0.9726, 0.754], ["O", 0.4133, 0.7177, 0.9111], ["Ta", 0.6796, 0.9132, 0.7741], ["O", 0.1163, 0.8512, 0.7047], ["O", 0.2015, 0.8466, 0.967], ["O", 0.6681, 0.9765, 0.6932], ["Ta", 0.8444, 0.8634, 0.8444], ["O", 0.111, 0.6485, 0.8645], ["O", 0.1141, 0.2191, 0.7314], ["O", 0.7156, 0.2119, 0.8477], ["O", 0.4505, 0.7178, 0.7055], ["Si", 0.1584, 0.1538, 0.831], ["N", 0.2552, 0.8851, 0.769], ["N", 0.5919, 0.7187, 0.7683], ["Si", 0.9374, 0.6112, 0.9422], ["Si", 0.3206, 0.9873, 0.9484], ["O", 0.1825, 0.5223, 0.6932], ["O", 0.9285, 0.3705, 0.8057], ["O", 0.4775, 0.9994, 0.6417], ["Ta", 0.7534, 0.4953, 0.7121], ["O", 0.8426, 0.6792, 0.6959], ["Si", 0.4485, 0.3704, 0.6679], ["O", 0.5175, 0.2016, 0.7879], ["O", 0.6091, 0.6221, 0.9084], ["Ta", 0.1561, 0.1861, 0.9354], ["O", 0.3854, 0.9117, 0.693], ["O", 0.3642, 0.4633, 0.7393], ["O", 0.8433, 0.0433, 0.8592], ["O", 0.9769, 0.5076, 0.9628], ["Ta", 0.7456, 0.32, 0.7845], ["O", 0.6987, 0.4677, 0.8707], ["Si", 0.3224, 0.226, 0.888], ["N", 0.9797, 0.985, 0.6461], ["O", 0.015, 0.0324, 0.9623], ["Ta", 0.4502, 0.7585, 0.8347], ["O", 0.0571, 0.2122, 0.8163], ["O", 0.0155, 0.354, 0.8576], ["N", 0.1738, 0.8517, 0.6469], ["Ta", 0.0103, 0.3896, 0.6742], ["O", 0.8347, 0.1697, 0.6412], ["Si", 0.0191, 0.3603, 0.8956], ["O", 0.3309, 0.2703, 0.6952], ["Ta", 0.0815, 0.5321, 0.8324], ["O", 0.1889, 0.0802, 0.9037], ["O", 0.1564, 0.5126, 0.9052], ["O", 0.8409, 0.7507, 0.8769], ["Si", 0.2886, 0.2955, 0.7273], ["O", 0.6208, 0.1513, 0.9159], ["O", 0.4975, 0.5086, 0.9644], ["N", 0.4952, 0.8869, 0.8019], ["Ta", 0.241, 0.7233, 0.8999], ["O", 0.0737, 0.7008, 0.9209], ["O", 0.3494, 0.6559, 0.9647], ["Si", 0.9784, 0.0553, 0.7314], ["O", 0.8643, 0.3529, 0.8994], ["O", 0.7983, 0.5435, 0.9206], ["Ta", 0.6734, 0.2821, 0.8816], ["O", 0.5625, 0.4809, 0.6395], ["O", 0.8062, 0.9674, 0.8079], ["O", 0.6857, 0.8662, 0.6429], ["O", 0.1326, 0.3496, 0.6443], ["O", 0.5371, 0.9516, 0.7427], ["Si", 0.8853, 0.6421, 0.7944], ["Si", 0.5152, 0.5416, 0.7588], ["O", 0.3645, 0.2247, 0.6438], ["O", 0.9376, 0.2042, 0.6908], ["O", 0.2741, 0.5841, 0.8233], ["O", 0.871, 0.6881, 0.6417], ["O", 0.0302, 0.2298, 0.9112], ["O", 0.7869, 0.1501, 0.9634], ["O", 0.7477, 0.4804, 0.802], ["Si", 0.5116, 0.8887, 0.7076], ["O", 0.8881, 0.4396, 0.6958], ["Si", 0.3474, 0.6074, 0.6793], ["O", 0.7229, 0.1297, 0.7911], ["Si", 0.6541, 0.167, 0.9501], ["N", 0.9254, 0.6603, 0.7579], ["O", 0.0252, 0.6466, 0.811], ["Ta", 0.4459, 0.9925, 0.7754], ["N", 0.3407, 0.7075, 0.649], ["O", 0.3329, 0.3396, 0.9134], ["O", 0.0498, 0.9876, 0.8409], ["O", 0.8797, 0.6903, 0.9654], ["Si", 0.735, 0.5984, 0.8943], ["Si", 0.3967, 0.261, 0.7841], ["O", 0.6302, 0.5154, 0.7407], ["O", 0.3274, 0.9219, 0.9169], ["Ta", 0.864, 0.1651, 0.8276], ["Ta", 0.9944, 0.8326, 0.67], ["O", 0.6461, 0.8132, 0.9618], ["O", 0.4675, 0.4327, 0.7886], ["N", 0.3122, 0.135, 0.96], ["O", 0.6192, 0.7628, 0.8456], ["O", 0.2704, 0.1587, 0.8062], ["O", 0.4667, 0.2175, 0.8805], ["O", 0.8461, 0.7489, 0.8123], ["O", 0.9342, 0.9637, 0.6999], ["O", 0.3462, 0.2144, 0.7504], ["Ta", 0.0853, 0.8338, 0.7453], ["Ta", 0.8329, 0.0241, 0.6685], ["O", 0.8279, 0.0267, 0.7459], ["O", 0.4044, 0.5005, 0.6718], ["O", 0.9819, 0.4886, 0.6413], ["O", 0.1846, 0.3321, 0.9646], ["O", 0.258, 0.2547, 0.8575], ["Si", 0.3359, 0.8668, 0.6586], ["O", 0.4954, 0.0233, 0.9648], ["O", 0.7541, 0.3485, 0.7455], ["O", 0.6635, 0.3113, 0.9647]]}, "structure_after_r2scan": {"lattice_angstrom": [[9.228, 5.328, 0.0], [-9.228, 5.328, 0.0], [0.0, 0.0, 45.145]], "sites_fractional": [["Si", 0.9995, 0.4993, 0.6061], ["Si", 0.166, 0.8367, 0.6078], ["Si", 0.9984, 0.9987, 0.6083], ["Si", 0.1624, 0.3356, 0.609], ["Si", 0.3357, 0.6704, 0.6103], ["Si", 0.3372, 0.1759, 0.6084], ["Si", 0.5118, 0.5004, 0.6073], ["Si", 0.6693, 0.8397, 0.607], ["Si", 0.4953, 0.0001, 0.6062], ["Si", 0.6648, 0.3373, 0.5998], ["Si", 0.8378, 0.672, 0.6063], ["Si", 0.8365, 0.1693, 0.6056], ["C", 0.1682, 0.6687, 0.5942], ["C", 0.3321, 0.0052, 0.5934], ["C", 0.1663, 0.1693, 0.5951], ["C", 0.3378, 0.5021, 0.5966], ["C", 0.4998, 0.8349, 0.5934], ["C", 0.4988, 0.3331, 0.5903], ["C", 0.6704, 0.6721, 0.5935], ["C", 0.8353, 0.0032, 0.5923], ["C", 0.6661, 0.1683, 0.5939], ["C", 0.8336, 0.5028, 0.5926], ["C", 0.0026, 0.8366, 0.5925], ["C", 0.9999, 0.3352, 0.5918], ["Si", 0.1677, 0.6672, 0.552], ["Si", 0.332, 0.0006, 0.5516], ["Si", 0.1661, 0.1666, 0.5524], ["Si", 0.3342, 0.5008, 0.5528], ["Si", 0.4991, 0.8325, 0.5517], ["Si", 0.4988, 0.3326, 0.5497], ["Si", 0.6673, 0.6682, 0.5516], ["Si", 0.8345, 0.0005, 0.5512], ["Si", 0.6662, 0.1663, 0.5506], ["Si", 0.8336, 0.5009, 0.5503], ["Si", 0.0009, 0.8346, 0.5512], ["Si", 0.0007, 0.3333, 0.5509], ["C", 0.1667, 0.5, 0.5374], ["C", 0.3333, 0.8333, 0.5374], ["C", 0.1667, 1.0, 0.5374], ["C", 0.3333, 0.3333, 0.5374], ["C", 0.5, 0.6667, 0.5374], ["C", 0.5, 0.1667, 0.5374], ["C", 0.6667, 0.5, 0.5374], ["C", 0.8333, 0.8333, 0.5374], ["C", 0.6667, 1.0, 0.5374], ["C", 0.8333, 0.3333, 0.5374], ["C", 0.0, 0.6667, 0.5374], ["C", 0.0, 0.1667, 0.5374], ["Si", 0.1667, 0.5, 0.4955], ["Si", 0.3333, 0.8333, 0.4955], ["Si", 0.1667, 1.0, 0.4955], ["Si", 0.3333, 0.3333, 0.4955], ["Si", 0.5, 0.6667, 0.4955], ["Si", 0.5, 0.1667, 0.4955], ["Si", 0.6667, 0.5, 0.4955], ["Si", 0.8333, 0.8333, 0.4955], ["Si", 0.6667, 1.0, 0.4955], ["Si", 0.8333, 0.3333, 0.4955], ["Si", 0.0, 0.6667, 0.4955], ["Si", 0.0, 0.1667, 0.4955], ["C", 0.1667, 0.6667, 0.4815], ["C", 0.3333, 0.0, 0.4815], ["C", 0.1667, 0.1667, 0.4815], ["C", 0.3333, 0.5, 0.4815], ["C", 0.5, 0.8333, 0.4815], ["C", 0.5, 0.3333, 0.4815], ["C", 0.6667, 0.6667, 0.4815], ["C", 0.8333, 0.0, 0.4815], ["C", 0.6667, 0.1667, 0.4815], ["C", 0.8333, 0.5, 0.4815], ["C", 0.0, 0.8333, 0.4815], ["C", 0.0, 0.3333, 0.4815], ["Si", 0.1667, 0.6667, 0.4397], ["Si", 0.3333, 0.0, 0.4397], ["Si", 0.1667, 0.1667, 0.4397], ["Si", 0.3333, 0.5, 0.4397], ["Si", 0.5, 0.8333, 0.4397], ["Si", 0.5, 0.3333, 0.4397], ["Si", 0.6667, 0.6667, 0.4397], ["Si", 0.8333, 0.0, 0.4397], ["Si", 0.6667, 0.1667, 0.4397], ["Si", 0.8333, 0.5, 0.4397], ["Si", 0.0, 0.8333, 0.4397], ["Si", 0.0, 0.3333, 0.4397], ["C", 1.0, 0.5, 0.4259], ["C", 0.1667, 0.8333, 0.4259], ["C", 0.0, 0.0, 0.4259], ["C", 0.1667, 0.3333, 0.4259], ["C", 0.3333, 0.6667, 0.4259], ["C", 0.3333, 0.1667, 0.4259], ["C", 0.5, 0.5, 0.4259], ["C", 0.6667, 0.8333, 0.4259], ["C", 0.5, 1.0, 0.4259], ["C", 0.6667, 0.3333, 0.4259], ["C", 0.8333, 0.6667, 0.4259], ["C", 0.8333, 0.1667, 0.4259], ["Si", 1.0, 0.5, 0.3839], ["Si", 0.1667, 0.8333, 0.3839], ["Si", 0.0, 0.0, 0.3839], ["Si", 0.1667, 0.3333, 0.3839], ["Si", 0.3333, 0.6667, 0.3839], ["Si", 0.3333, 0.1667, 0.3839], ["Si", 0.5, 0.5, 0.3839], ["Si", 0.6667, 0.8333, 0.3839], ["Si", 0.5, 1.0, 0.3839], ["Si", 0.6667, 0.3333, 0.3839], ["Si", 0.8333, 0.6667, 0.3839], ["Si", 0.8333, 0.1667, 0.3839], ["C", 0.1667, 0.6667, 0.37], ["C", 0.3333, 0.0, 0.37], ["C", 0.1667, 0.1667, 0.37], ["C", 0.3333, 0.5, 0.37], ["C", 0.5, 0.8333, 0.37], ["C", 0.5, 0.3333, 0.37], ["C", 0.6667, 0.6667, 0.37], ["C", 0.8333, 0.0, 0.37], ["C", 0.6667, 0.1667, 0.37], ["C", 0.8333, 0.5, 0.37], ["C", 0.0, 0.8333, 0.37], ["C", 0.0, 0.3333, 0.37], ["H", 0.1667, 0.6667, 0.3463], ["H", 0.3333, 0.0, 0.3463], ["H", 0.1667, 0.1667, 0.3463], ["H", 0.3333, 0.5, 0.3463], ["H", 0.5, 0.8333, 0.3463], ["H", 0.5, 0.3333, 0.3463], ["H", 0.6667, 0.6667, 0.3463], ["H", 0.8333, 0.0, 0.3463], ["H", 0.6667, 0.1667, 0.3463], ["H", 0.8333, 0.5, 0.3463], ["H", 0.0, 0.8333, 0.3463], ["H", 0.0, 0.3333, 0.3463], ["Si", 0.9949, 0.4976, 0.9991], ["Si", 0.1695, 0.8318, 0.0025], ["Si", 0.0019, 0.0023, 0.9987], ["Si", 0.1693, 0.3309, 0.9998], ["Si", 0.3319, 0.6607, 0.0004], ["Si", 0.3279, 0.1587, 0.9979], ["Si", 0.4978, 0.4966, 0.0005], ["Si", 0.6639, 0.8288, 0.999], ["Si", 0.4965, 0.9979, 0.0034], ["Si", 0.6637, 0.3299, 0.001], ["Si", 0.8402, 0.6692, 0.0004], ["Si", 0.8263, 0.1613, 0.9995], ["C", 0.164, 0.6608, 0.0138], ["C", 0.3331, 0.9992, 0.0157], ["C", 0.1666, 0.1648, 0.0141], ["C", 0.3325, 0.4969, 0.0149], ["C", 0.499, 0.8311, 0.0137], ["C", 0.4962, 0.3287, 0.0128], ["C", 0.6686, 0.6653, 0.0131], ["C", 0.831, 0.9967, 0.0123], ["C", 0.6647, 0.1643, 0.0154], ["C", 0.8305, 0.4977, 0.0141], ["C", 0.0031, 0.8366, 0.0141], ["C", 0.9975, 0.3302, 0.0116], ["Si", 0.1659, 0.6648, 0.0557], ["Si", 0.3332, 0.0006, 0.0566], ["Si", 0.1671, 0.1662, 0.0555], ["Si", 0.3329, 0.499, 0.056], ["Si", 0.4999, 0.8327, 0.0558], ["Si", 0.4985, 0.332, 0.0553], ["Si", 0.6673, 0.6666, 0.0553], ["Si", 0.8329, 0.9992, 0.0551], ["Si", 0.6665, 0.1663, 0.0565], ["Si", 0.8326, 0.4996, 0.0558], ["Si", 0.0007, 0.8347, 0.0558], ["Si", 0.9995, 0.3327, 0.0549], ["C", 0.1667, 0.5, 0.0696], ["C", 0.3333, 0.8333, 0.0696], ["C", 0.1667, 1.0, 0.0696], ["C", 0.3333, 0.3333, 0.0696], ["C", 0.5, 0.6667, 0.0696], ["C", 0.5, 0.1667, 0.0696], ["C", 0.6667, 0.5, 0.0696], ["C", 0.8333, 0.8333, 0.0696], ["C", 0.6667, 1.0, 0.0696], ["C", 0.8333, 0.3333, 0.0696], ["C", 0.0, 0.6667, 0.0696], ["C", 0.0, 0.1667, 0.0696], ["Si", 0.1667, 0.5, 0.1115], ["Si", 0.3333, 0.8333, 0.1115], ["Si", 0.1667, 1.0, 0.1115], ["Si", 0.3333, 0.3333, 0.1115], ["Si", 0.5, 0.6667, 0.1115], ["Si", 0.5, 0.1667, 0.1115], ["Si", 0.6667, 0.5, 0.1115], ["Si", 0.8333, 0.8333, 0.1115], ["Si", 0.6667, 1.0, 0.1115], ["Si", 0.8333, 0.3333, 0.1115], ["Si", 0.0, 0.6667, 0.1115], ["Si", 0.0, 0.1667, 0.1115], ["C", 0.1667, 0.6667, 0.1255], ["C", 0.3333, 0.0, 0.1255], ["C", 0.1667, 0.1667, 0.1255], ["C", 0.3333, 0.5, 0.1255], ["C", 0.5, 0.8333, 0.1255], ["C", 0.5, 0.3333, 0.1255], ["C", 0.6667, 0.6667, 0.1255], ["C", 0.8333, 0.0, 0.1255], ["C", 0.6667, 0.1667, 0.1255], ["C", 0.8333, 0.5, 0.1255], ["C", 0.0, 0.8333, 0.1255], ["C", 0.0, 0.3333, 0.1255], ["Si", 0.1667, 0.6667, 0.1673], ["Si", 0.3333, 0.0, 0.1673], ["Si", 0.1667, 0.1667, 0.1673], ["Si", 0.3333, 0.5, 0.1673], ["Si", 0.5, 0.8333, 0.1673], ["Si", 0.5, 0.3333, 0.1673], ["Si", 0.6667, 0.6667, 0.1673], ["Si", 0.8333, 0.0, 0.1673], ["Si", 0.6667, 0.1667, 0.1673], ["Si", 0.8333, 0.5, 0.1673], ["Si", 0.0, 0.8333, 0.1673], ["Si", 0.0, 0.3333, 0.1673], ["C", 1.0, 0.5, 0.1811], ["C", 0.1667, 0.8333, 0.1811], ["C", 0.0, 0.0, 0.1811], ["C", 0.1667, 0.3333, 0.1811], ["C", 0.3333, 0.6667, 0.1811], ["C", 0.3333, 0.1667, 0.1811], ["C", 0.5, 0.5, 0.1811], ["C", 0.6667, 0.8333, 0.1811], ["C", 0.5, 1.0, 0.1811], ["C", 0.6667, 0.3333, 0.1811], ["C", 0.8333, 0.6667, 0.1811], ["C", 0.8333, 0.1667, 0.1811], ["Si", 1.0, 0.5, 0.2231], ["Si", 0.1667, 0.8333, 0.2231], ["Si", 0.0, 0.0, 0.2231], ["Si", 0.1667, 0.3333, 0.2231], ["Si", 0.3333, 0.6667, 0.2231], ["Si", 0.3333, 0.1667, 0.2231], ["Si", 0.5, 0.5, 0.2231], ["Si", 0.6667, 0.8333, 0.2231], ["Si", 0.5, 1.0, 0.2231], ["Si", 0.6667, 0.3333, 0.2231], ["Si", 0.8333, 0.6667, 0.2231], ["Si", 0.8333, 0.1667, 0.2231], ["C", 0.1667, 0.6667, 0.2371], ["C", 0.3333, 0.0, 0.2371], ["C", 0.1667, 0.1667, 0.2371], ["C", 0.3333, 0.5, 0.2371], ["C", 0.5, 0.8333, 0.2371], ["C", 0.5, 0.3333, 0.2371], ["C", 0.6667, 0.6667, 0.2371], ["C", 0.8333, 0.0, 0.2371], ["C", 0.6667, 0.1667, 0.2371], ["C", 0.8333, 0.5, 0.2371], ["C", 0.0, 0.8333, 0.2371], ["C", 0.0, 0.3333, 0.2371], ["H", 0.1667, 0.6667, 0.2608], ["H", 0.3333, 0.0, 0.2608], ["H", 0.1667, 0.1667, 0.2608], ["H", 0.3333, 0.5, 0.2608], ["H", 0.5, 0.8333, 0.2608], ["H", 0.5, 0.3333, 0.2608], ["H", 0.6667, 0.6667, 0.2608], ["H", 0.8333, 0.0, 0.2608], ["H", 0.6667, 0.1667, 0.2608], ["H", 0.8333, 0.5, 0.2608], ["H", 0.0, 0.8333, 0.2608], ["H", 0.0, 0.3333, 0.2608], ["O", 0.5991, 0.3795, 0.6855], ["Ta", 0.5019, 0.6528, 0.9397], ["O", 0.3734, 0.8074, 0.863], ["O", 0.025, 0.9494, 0.7545], ["O", 0.4051, 0.7004, 0.9103], ["Ta", 0.673, 0.8886, 0.7739], ["O", 0.1137, 0.8358, 0.7043], ["O", 0.1994, 0.8377, 0.967], ["O", 0.6656, 0.9634, 0.6941], ["Ta", 0.8361, 0.8384, 0.8442], ["O", 0.1052, 0.6287, 0.8637], ["O", 0.1104, 0.1971, 0.7313], ["O", 0.7057, 0.189, 0.8475], ["O", 0.4461, 0.7022, 0.7054], ["Si", 0.1483, 0.1307, 0.8306], ["N", 0.2488, 0.8644, 0.7689], ["N", 0.5911, 0.6954, 0.7676], ["Si", 0.9351, 0.6043, 0.9423], ["Si", 0.3171, 0.9774, 0.9481], ["O", 0.178, 0.5075, 0.6928], ["O", 0.9187, 0.3448, 0.8061], ["O", 0.4741, 0.9899, 0.642], ["Ta", 0.7522, 0.4789, 0.712], ["O", 0.8423, 0.6639, 0.6962], ["Si", 0.4479, 0.3592, 0.6677], ["O", 0.5095, 0.1784, 0.7881], ["O", 0.6065, 0.6137, 0.9095], ["Ta", 0.1493, 0.1734, 0.9355], ["O", 0.3836, 0.8993, 0.6935], ["O", 0.3592, 0.4426, 0.7393], ["O", 0.8343, 0.019, 0.8591], ["O", 0.9761, 0.503, 0.963], ["Ta", 0.7381, 0.2966, 0.7841], ["O", 0.6787, 0.4446, 0.8725], ["Si", 0.3105, 0.2018, 0.8877], ["N", 0.9787, 0.9761, 0.6465], ["O", 0.01, 0.0233, 0.9626], ["Ta", 0.4425, 0.7329, 0.8357], ["O", 0.0459, 0.1883, 0.8163], ["O", 0.0078, 0.333, 0.8579], ["N", 0.1726, 0.8437, 0.6469], ["Ta", 0.0073, 0.3748, 0.6732], ["O", 0.8371, 0.1664, 0.6421], ["Si", 0.0084, 0.3446, 0.8957], ["O", 0.3315, 0.2546, 0.695], ["Ta", 0.0758, 0.5082, 0.8323], ["O", 0.176, 0.0603, 0.9043], ["O", 0.1444, 0.498, 0.9057], ["O", 0.835, 0.7279, 0.8768], ["Si", 0.2852, 0.2756, 0.7271], ["O", 0.6133, 0.1399, 0.9166], ["O", 0.4949, 0.5039, 0.9644], ["N", 0.4857, 0.855, 0.802], ["Ta", 0.2344, 0.7088, 0.8995], ["O", 0.0681, 0.6925, 0.9201], ["O", 0.3494, 0.6544, 0.9649], ["Si", 0.9727, 0.0351, 0.7321], ["O", 0.8531, 0.337, 0.8985], ["O", 0.7944, 0.5298, 0.9211], ["Ta", 0.6601, 0.26, 0.8812], ["O", 0.5608, 0.475, 0.6396], ["O", 0.7977, 0.9432, 0.8078], ["O", 0.6847, 0.8626, 0.6427], ["O", 0.133, 0.3402, 0.644], ["O", 0.5306, 0.9276, 0.7434], ["Si", 0.8809, 0.6188, 0.7939], ["Si", 0.5105, 0.5173, 0.7587], ["O", 0.3656, 0.2164, 0.6434], ["O", 0.938, 0.1914, 0.6913], ["O", 0.2688, 0.5573, 0.8245], ["O", 0.8687, 0.6802, 0.6416], ["O", 0.021, 0.216, 0.9118], ["O", 0.7845, 0.1455, 0.9635], ["O", 0.7417, 0.4577, 0.8014], ["Si", 0.5078, 0.873, 0.7079], ["O", 0.8837, 0.4213, 0.6955], ["Si", 0.3431, 0.5937, 0.6789], ["O", 0.7102, 0.1044, 0.7915], ["Si", 0.6506, 0.1609, 0.9506], ["N", 0.92, 0.6385, 0.7572], ["O", 0.0204, 0.6209, 0.8098], ["Ta", 0.4387, 0.9675, 0.7765], ["N", 0.3387, 0.6978, 0.6491], ["O", 0.3271, 0.3198, 0.9126], ["O", 0.0416, 0.9649, 0.8408], ["O", 0.8787, 0.6852, 0.9651], ["Si", 0.7258, 0.5806, 0.8953], ["Si", 0.3891, 0.2372, 0.7839], ["O", 0.6239, 0.4886, 0.7408], ["O", 0.3248, 0.9087, 0.917], ["Ta", 0.8526, 0.1397, 0.8276], ["Ta", 0.9929, 0.8214, 0.6697], ["O", 0.6454, 0.8106, 0.9621], ["O", 0.4611, 0.4091, 0.7885], ["N", 0.3072, 0.1243, 0.9599], ["O", 0.6137, 0.7376, 0.8457], ["O", 0.2609, 0.1362, 0.8059], ["O", 0.4512, 0.1875, 0.8795], ["O", 0.8431, 0.7263, 0.8121], ["O", 0.9263, 0.9459, 0.7002], ["O", 0.3395, 0.1917, 0.7501], ["Ta", 0.0792, 0.8136, 0.7448], ["Ta", 0.8302, 0.0138, 0.6691], ["O", 0.8245, 0.0109, 0.7468], ["O", 0.3987, 0.4851, 0.6721], ["O", 0.9826, 0.4826, 0.6415], ["O", 0.1834, 0.3235, 0.9641], ["O", 0.2467, 0.2319, 0.8573], ["Si", 0.3342, 0.857, 0.6589], ["O", 0.4928, 0.0175, 0.9651], ["O", 0.751, 0.3263, 0.7452], ["O", 0.6602, 0.3055, 0.9648]]}, "definitions": "The barrier for holes is the channel's valence edge less the insulator's, and that for electrons is the insulator's conduction edge less the channel's. By our own rule, the glass's valence edge passes over one filled level for every 20 anions, which in oxides usually puts it 0.2 to 0.7 eV under the highest, and with nitrogen can put it further. Its conduction edge passes over up to as many empty levels that are spread over fewer than ten atoms.", "run_times": ["r²SCAN and HSE06 on the channel's crystal (8 atoms): 8 s on 16 vCPUs (Intel Xeon).", "melt, quench and vibrations of the glass with PET-MAD, 6 runs (107 atoms): 2,102 to 2,209 s each on 4 vCPUs (AMD EPYC).", "r²SCAN relaxation of the glass in the DFT code, 6 runs (107 atoms): 176 to 230 s each on 16 vCPUs (AMD EPYC, Intel Xeon).", "levels of the glass in the DFT code, once with HSE06 and twice with dielectric-dependent PBE0, 6 runs (107 atoms): 232 to 495 s each on 16 vCPUs (AMD EPYC, Intel Xeon).", "melt and quench of the insulator on the channel with PET-MAD, 10 runs (280 atoms): 1,139 to 3,876 s each on 16 vCPUs (AMD EPYC).", "r²SCAN relaxation of the stack in the DFT code, 10 runs (376 atoms): 168 to 391 s each on 16 vCPUs (AMD EPYC)."]}